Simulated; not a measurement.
{"formula": "Ca2AuZn5", "space_group": "Cmcm", "property": "relaxed structure and formation energy", "method": {"name": "r²SCAN", "program": "dft", "known_error": "On alloys and other crystals with few anions or none in our tests, it missed measured formation enthalpies by 0.05 eV per atom and volumes by 1.5% on average. Its competing phases and elements may have used any of our builds. Put on one zero, their energies agreed within 0.13 meV per atom in nine of ten, but about one magnetic run in fifty ended in another state."}, "notes": ["A learned potential took the relaxation's first steps, and DFT finished it. No distortion of lower symmetry was looked for, except any that an order of spins or orbitals brings, so the crystal may be unstable against one.", "The values with spin–orbit coupling rest on a further run, with no atom moved. All the others leave it out.", "The hull is built from a list of measured and predicted phases of these elements, in the same method. Most of those were relaxed by a learned potential and then loosely by DFT, which in a few left the potential's cell as it was.", "In our tests the cohesive energies of 22 transition metals missed by 0.4 eV per atom on average, and a compound carries its elements' errors in proportion.", "The states at the Fermi level are averaged over about 0.1 eV.", "A label such as Ca1 counts that element's sites, in the structure's order.", "The formation energy is relative to fcc Ca, fcc Au and hcp Zn.", "Our list of phases has no other structure of this formula, so none was compared."], "structure": {"cell": {"a": 4.322, "b": 16.119, "c": 9.009}, "sites": [["Ca", "4a", 0, 0, 0], ["Ca", "4c", 0, 0.1967, 0.25], ["Au", "4c", 0, 0.556, 0.25], ["Zn", "4c", 0, 0.3956, 0.25], ["Zn", "8f", 0, 0.1846, 0.6118], ["Zn", "8f", 0, 0.344, 0.5188]], "relaxed_in": "r²SCAN", "before_relaxation": {"source": "a calculated one from the Alexandria database", "space_group": "Cmcm", "cell": {"a": 4.36, "b": 16.284, "c": 9.18}, "sites": [["Ca", "4a", 0, 0, 0], ["Ca", "4c", 0, 0.1957, 0.25], ["Au", "4c", 0, 0.5554, 0.25], ["Zn", "4c", 0, 0.3949, 0.25], ["Zn", "8f", 0, 0.1866, 0.6122], ["Zn", "8f", 0, 0.345, 0.5207]]}}, "values": {"formation_energy_eV_per_atom": -0.391, "energy_above_hull_meV_per_atom": 28, "cohesive_energy_eV_per_atom": 2.26, "band_gap_eV": 0.0, "states_at_fermi_level_per_eV_per_atom": 0.43, "unenhanced_sommerfeld_coefficient_mJ_per_K2_per_mol_of_atoms": 1.01, "density_g_per_cm3": 6.39, "volume_Å3_per_atom": 19.61, "magnetic_order": "none", "formation_energy_with_spin_orbit_eV_per_atom": -0.396, "band_gap_with_spin_orbit_eV": 0.0, "states_at_fermi_level_with_spin_orbit_per_eV_per_atom": 0.42, "dimensions_of_bonding": 3, "is_polar": false, "nearest_neighbours_Å": {"Zn–Zn": 2.49, "Au–Zn": 2.59, "Ca–Zn": 3.07}, "neighbours": {"Ca1": "10 Zn (2 at 3.14, 4 at 3.32 and 4 at 3.55 Å) and 4 Au at 3.25 Å", "Ca2": "13 Zn at 3.07 to 3.39 Å and 2 Au at 3.13 Å", "Au": "3 Zn (1 at 2.59 and 2 at 2.63 Å) and 6 Ca (2 at 3.13 and 4 at 3.25 Å)", "Zn1": "6 Zn (2 at 2.56 and 4 at 2.81 Å), 1 Au at 2.59 Å and 5 Ca (1 at 3.21 and 4 at 3.55 Å)", "Zn2": "6 Zn at 2.49 to 2.81 Å and 4 Ca (3 at 3.14 and 1 at 3.27 Å)", "Zn3": "4 Zn (2 at 2.50, 1 at 2.56 and 1 at 2.70 Å), 1 Au at 2.63 Å and 5 Ca (2 at 3.07, 2 at 3.32 and 1 at 3.39 Å)"}, "shortest_distances_of_other_pairs_Å": {"Ca–Ca": 3.89}, "lowest_mixture_of_other_formulas": [{"formula": "CaZn5", "space_group": "P6/mmm", "share_of_atoms": 0.5, "formation_energy_eV_per_atom": -0.263, "structure_is_from": "the Materials Project"}, {"formula": "CaAuZn", "space_group": "Pnma", "share_of_atoms": 0.375, "formation_energy_eV_per_atom": -0.66, "structure_is_by_analogy": true}, {"formula": "CaZn2", "space_group": "Imma", "share_of_atoms": 0.125, "formation_energy_eV_per_atom": -0.318, "structure_is_from": "the Materials Project"}], "energy_above_that_mixture_meV_per_atom": 28}, "notes_on_the_results": {"notes": ["The relaxed crystal is itself among the listed phases, one from Alexandria.", "No lower state came from starting with parallel spins."]}, "run_times": {"relaxation_and_ground_state": ["The learned potential PET-MAD, first guess at the structure, which DFT may not use (16 atoms): 16 s on 4 vCPUs (Intel Xeon).", "r²SCAN single point, 2 runs (16 atoms): 16 s (120 k-points, light settings) and 20 s (48 k-points, spin-polarised) on 4 vCPUs (AMD EPYC).", "r²SCAN single point, 3 runs (16 atoms): from 11 s (120 k-points, spin-polarised, light settings) to 13 s (270 k-points) on 16 vCPUs (AMD EPYC), summing to 35 s.", "r²SCAN relaxation (16 atoms, 144 k-points, 5 steps): 17 s on 16 vCPUs (AMD EPYC).", "r²SCAN single point with band energies (16 atoms, 160 k-points, bands at 133 k-points): 24 s on 16 vCPUs (AMD EPYC).", "r²SCAN single point with density of states (16 atoms, 80 k-points, 640-point k-mesh for the density of states): 16 s on 16 vCPUs (AMD EPYC).", "r²SCAN+SOC single point with density of states (16 atoms, 80 k-points, 640-point k-mesh for the density of states): 71 s on 16 vCPUs (AMD EPYC).", "Together these used 47 vCPU-minutes."]}}